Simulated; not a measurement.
{"formula": "SrSnV2O8", "space_group": "C2/c", "property": "point defect", "of": {"defect": "interstitial H"}, "method": {"name": "HSE06 supercell at one k-point, with the atoms held where r²SCAN left them after a search in PBEsol, and corrected for its size", "program": "VASP 6.6.1, with our DFT code for the band gap and the permittivities, and pydefect 0.10.1 for the correction"}, "notes": ["Charges from +1 to −1 were calculated, in a supercell of 96 atoms whose images lie 10.3 Å apart. There, at one mean-value k-point, away from Γ, VASP relaxed eleven defect structures with PBEsol, and then, with r²SCAN, the best at each charge that the defect held. A relaxation stops, often at its first step in the second functional, once it is predicted to gain under 4 meV more in the first or 8 meV in the second, and that gain is counted. One that runs out of steps may have up to 50 meV left. The size correction (after Kumagai and Oba) uses a static permittivity of 7.3 to 10.4 by axis.", "Only its likeliest places were calculated, so a lower one may have been missed. Only the nearest neighbours are listed, so longer bonds may be left out.", "In such a compound of V, HSE06's gap may be too wide as well as too narrow, and the levels' depths err with it.", "The remaining notes are on the crystal's structure and ground state.", "In our tests on thirteen oxides of pentavalent V, the gap in r²SCAN was from 13% narrower than the measured one to 30% wider, and more often wider."], "caution": "Some of these results are doubtful; see the notes after them.", "structure": {"cell": {"a": 16.718, "b": 5.669, "c": 8.583, "beta": 118.91}, "sites": [["Sr", "4e", 0, 0.6724, 0.25], ["Sn", "4c", 0.25, 0.25, 0], ["V", "8f", 0.1404, 0.2327, 0.2611], ["O", "8f", 0.0396, 0.2804, 0.087], ["O", "8f", 0.1375, 0.0408, 0.8557], ["O", "8f", 0.1589, 0.4722, 0.4033], ["O", "8f", 0.2254, 0.2254, 0.2083]], "relaxed_in": "r²SCAN", "starting_structure": "a guess, made by putting other elements into another crystal's structure, and relaxing or resizing it with learned potentials"}, "values": {"host_band_gap_eV": 4.86, "stable_charges": [1, 0], "transition_levels": [{"charges": "+1/0", "above_valence_band_eV": 3.21, "below_conduction_band_eV": 1.65}]}, "ground_state": {"method": "r²SCAN", "program": "our DFT code", "energy_above_hull_meV_per_atom": 0, "magnetic_order": "none"}, "notes_on_the_results": {"notes": ["VASP then ran HSE06 on two of the defect's structures and on the perfect cell, with the atoms held. Those are the states that were stable in r²SCAN or might become so, and the hybrid hasn't tested any other charge. The valence-band top is the perfect cell's highest level, moved by r²SCAN's step from its k-point to the true top, and the gap of 4.9 eV is HSE06's by our DFT code. These values leave out spin–orbit coupling, which hardly changes the ground state's gap.", "As the Fermi level rises through the gap, the defect's charge goes from +1 to 0. (+1/0) lies 3.21 eV above the valence-band top and 1.65 eV below the conduction-band bottom. No negative state was found to be stable in the gap.", "Counting from the valence-band top, the study from r²SCAN's energies, in the same gap, has (+1/0) at 3.59 eV.", "At a charge of +1, it has 1 O at 1.07 Å. At a charge of 0, with one unpaired electron and 94% of the atoms' spin on one V, it has 1 O at 1.01 Å.", "At a charge of 0, HSE06 leaves a force of 0.7 eV/Å, net of any in the perfect cell, on an atom, so that state might gain up to some tenths of an eV by relaxing."], "on_the_method": {"known_error": "This sort of defect wasn't checked systematically, but donors' levels deeper than 0.1 eV were 0.3 eV from measured ones on average, and anion vacancies' 0.5 eV."}}, "run_times": {"this_property": ["Our DFT code, HSE06 single point with band energies (24 atoms, 16 k-points, bands at 2 k-points): 61 s on 16 vCPUs (Intel Xeon).", "Our DFT code, r²SCAN single point with band energies (24 atoms, 60 k-points, bands at 4 k-points): 9 s on 16 vCPUs (Intel Xeon).", "Our DFT code, r²SCAN DFPT Γ-point phonons, permittivity and Born charges with their ground state (24 atoms, 24 k-points, further k-points of its own for the field's response): 54 s on 16 vCPUs (Intel Xeon).", "pydefect, finite-size charge corrections, 12 runs: 2 to 3 s each on 4 vCPUs, summing to 25 s.", "Its runs, timed or not, include those on the perfect crystal, and the semilocal search for the defect's structures."]}}